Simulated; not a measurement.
{"formula": "Mg2Cr2O7", "space_group": "P-1", "property": "magnetic ground state among collinear orders", "method": {"name": "r²SCAN+U (U = 1 eV on Cr)", "program": "dft", "known_error": "On oxides and halides with a U in our tests, it told rightly whether a magnet has a net moment or is an antiferromagnet in 158 of 184, missed measured ordered moments by 0.3 μB on average, and gave an order to 10 of 11 that really have none. Its competing phases and elements may have used one too. Put on one zero, their energies agreed within 0.13 meV per atom in nine of ten, but about one magnetic run in fifty ended in another state."}, "notes": ["The moments are spins alone, and a site's is that within a sphere whose radius is about 0.4 of its atom's shortest bond.", "A label such as Cr1 counts that element's sites, in the structure's order."], "caution": "Some of these results are doubtful; see the notes after them.", "structure": {"cell": {"a": 4.9, "b": 5.409, "c": 10.525, "alpha": 103.39, "beta": 101.01, "gamma": 97.87}, "sites": [["Mg", "2i", 0.0089, 0.2836, 0.0814], ["Mg", "2i", 0.0768, 0.2927, 0.588], ["Cr", "2i", 0.3403, 0.3202, 0.8789], ["Cr", "2i", 0.4654, 0.1408, 0.3544], ["O", "2i", 0.1149, 0.4623, 0.7774], ["O", "2i", 0.1725, 0.0724, 0.9269], ["O", "2i", 0.2089, 0.064, 0.4316], ["O", "2i", 0.2678, 0.6325, 0.5418], ["O", "2i", 0.2874, 0.5657, 0.0378], ["O", "2i", 0.3408, 0.2512, 0.2331], ["O", "2i", 0.4098, 0.1219, 0.7049]], "relaxed_in": "r²SCAN+U (U = 1 eV on Cr)", "starting_structure": "a guess, made by putting other elements into another crystal's structure, and relaxing or resizing it with learned potentials"}, "values": {"magnetic_order": "ferromagnetic", "kind_of_order_is_decided_in_this_method": false, "net_moment_μB_per_formula_unit": 2.0, "magnetisation_T": 0.18, "site_moments_μB": {"Cr1": 1.5, "Cr2": 0.09}, "list_of_orders": [{"order": "parallel spins", "energy_meV_per_magnetic_atom": 0}, {"order": "spins opposed in none of the Cr1–Cr1 pairs at 2.84 Å, none at 4.90 Å, none at 5.00 Å and all at 7.79 Å", "energy_meV_per_magnetic_atom": 0.1}, {"order": "spins opposed in none of the Cr1–Cr1 pairs at 2.84 Å, all at 4.90 Å, all at 5.00 Å and all at 7.79 Å", "energy_meV_per_magnetic_atom": 1.9}, {"order": "spins opposed in none of the Cr1–Cr1 pairs at 2.84 Å, all at 4.90 Å, all at 5.00 Å and none at 7.79 Å", "energy_meV_per_magnetic_atom": 1.9}, {"order": "spins opposed in all of the Cr1–Cr1 pairs at 2.84 Å, 1/3 at 4.90 Å, none at 5.00 Å and none at 7.79 Å", "energy_meV_per_magnetic_atom": 15.4}]}, "ground_state": {"method": "r²SCAN+U", "program": "dft", "energy_above_hull_meV_per_atom": 47}, "notes_on_the_results": {"notes": ["By their coarse meshes of k-points, the list's energies can be several meV off.", "The magnetic order is undecided, since the lowest states are too close to rank with confidence. One of them has opposed spins and no net moment, and the values are for another.", "This is the lowest state found from 23 collinear starts. The list's distances and energies, per magnetic atom, are from rougher runs with fewer k-points, on the structure relaxed from parallel spins. With the full k-points, and relaxed only where that promised a gain, the best other state lies 0.1 meV per magnetic atom higher. The gap depends on the order: in r²SCAN+U and on the same k-points, another state, with opposed spins and no net moment, has a gap that is 0.06 eV wider. In the rougher runs, an opposed order at +3.5 meV per magnetic atom has a gap in r²SCAN+U that is 0.14 eV wider than parallel spins'. The list leaves out further states, from +3.1 up. The atoms that count as magnetic here are half of the Cr.", "The electrons with a U may settle in several states, and this is the lowest that a search found in this cell.", "In our tests on oxides of tetravalent or pentavalent Cr, so narrow a gap in r²SCAN with a U was typically a quarter of HSE06's. So it may be several times too narrow, though the only one that we could set against measurement was too wide."]}}